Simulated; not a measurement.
{"material": "amorphous Si₄₀B₃₄Al₂₆ oxide", "family": "silicate glasses and oxynitrides", "design": {"base": "Si", "second": "B", "second_percent": 34, "third": "Al", "third_percent": 26, "fourth": null, "fourth_percent": 0, "nitrogen": 0}, "nominal_atomic_percent": {"Al": 9.63, "B": 12.59, "O": 62.96, "Si": 14.81}, "method": "The learned potential PET-MAD-S 1.6 cooled 6 melts of about 99 atoms (starting temperature 4200 to 4500 K) at 120 K/ps, with its pressure corrected to DFT's, to 45% of their starting temperature, and then to 300 K in a few ps. r²SCAN+rVV10 then relaxed each glass's atoms and volume at 0 K. Springs kept the hot anions from pairing. So fast a quench leaves more disorder than a real glass has, and the composition may really crystallise or unmix. VASP then calculated the cells in r²SCAN+rVV10 at one k-point, without spin. A cell counts as relaxed if no force is over 0.15 eV/Å. A learned potential proposes how the ions follow a strain or a field, and directions in which it slides are pinned. That can leave one cell's modulus a fifth too high. The moduli are Voigt's averages, an upper bound. Neighbours are counted within 1.32 times the cation's usual distance to its three nearest anions, and their means are over the cations. The mean bond length averages each kind of bond's median. The formation energy is from the elements' crystals and molecules, whose runs had their own cutoff and k-meshes, with no correction. The electrons' responses are plain r²SCAN's. The spectrum is of independent electrons on a finer mesh, with the empty bands raised by HSE06's shift. Tauc's line is fitted where α is 30,000 to 200,000 per cm, and no gap is given where it ends well below the cells' lowest transitions. The index is at 633 nm, from ε∞ in a finite field, with that spectrum's dispersion.", "check_against_measurements": {"summary": "Against measurements on dense films and bulk glasses of oxides and oxynitrides, this method's mean error, and its root-mean-square error in a change, were: density 1% low and 5% (45 cases); Young's modulus 18% low and 21% (29 cases); index 1% high and 3% (34 cases); dielectric constant κ 3% low and 37% (76 cases); Tauc gap 13% low and 23% (31 cases, and 1 with no value). Over amorphous materials of all sorts, they were 1% high and 2% for 50 bond lengths, and 1% high and 13% for 53 coordination numbers. No formation energy or thermal conductivity was compared.", "properties": {"density": {"bar": "met", "least_change_taken_as_resolved": "12%"}, "Young's modulus": {"bar": "missed, with an error in a change of 21% (23% among films), against a bar of 11% and 64% for predicting no change", "least_change_taken_as_resolved": "26%"}, "refractive index": {"bar": "missed, with an error in a change of 4.1% among films, against a bar of 3.5% and 19% for predicting no change", "least_change_taken_as_resolved": "7%"}, "dielectric constant κ": {"bar": "missed, with an error in a change of 37% (45% among films), against a bar of 15% and 90% for predicting no change", "least_change_taken_as_resolved": "57%"}, "Tauc gap": {"bar": "missed, with an error in a change of 23%, against a bar of 9% and 39% for predicting no change", "least_change_taken_as_resolved": "26%"}, "mean bond length": {"bar": "missed, with an error in a change of 2.7% among films, against a bar of 2% and 22% for predicting no change", "least_change_taken_as_resolved": "4%"}, "mean coordination number": {"bar": "missed, with an error in a change of 13% (15% among films), against a bar of 10% and 69% for predicting no change", "least_change_taken_as_resolved": "17%"}}}, "density_g_per_cm3": {"mean": 2.155, "standard_error": 0.034, "cells": 6}, "youngs_modulus_gpa": {"mean": 54.685, "standard_error": 1.891, "cells": 6}, "refractive_index": {"mean": 1.468, "standard_error": 0.005, "cells": 4}, "static_dielectric_constant": {"mean": 3.993, "standard_error": 0.042, "cells": 4}, "tauc_gap_ev": {"mean": 7.06, "standard_error": 0.085, "cells": 4}, "mean_coordination": {"mean": 3.723, "standard_error": 0.015, "cells": 6}, "mean_bond_length_angstrom": {"mean": 1.591, "standard_error": 0.002, "cells": 6}, "formation_energy_ev_per_atom": {"mean": -2.84, "standard_error": 0.006, "cells": 6}, "reuss_lower_bound_on_youngs_modulus_gpa": 48.562, "neighbours": {"Al": {"O": {"number": 4.193, "median_distance_angstrom": 1.765}}, "B": {"O": {"number": 3.04, "median_distance_angstrom": 1.37}}, "O": {"Al": {"number": 0.639, "median_distance_angstrom": 1.765}, "B": {"number": 0.61, "median_distance_angstrom": 1.37}, "Si": {"number": 0.941, "median_distance_angstrom": 1.617}}, "Si": {"O": {"number": 4.0, "median_distance_angstrom": 1.617}}}, "spectrum": {"note": "Near and below the gap it includes the defect states that so fast a quench leaves.", "photon_energy_ev": [6.1, 6.6, 7.1, 7.6, 8.1, 8.6, 9.1, 9.6, 10.1], "epsilon_2": [0.0, 0.003, 0.02, 0.071, 0.184, 0.358, 0.577, 0.922, 1.333]}, "notes_on_the_results": {"remarks": ["HSE06's highest filled and lowest empty levels at Γ, which may be a defect's, lie 6.47, 5.85, 6.42, 6.40 eV apart in the cells. It puts the six levels on each side of the gap 1.12 eV further apart, on average, than r²SCAN does.", "Tauc's line is fitted to the cells' mean r²SCAN spectrum of independent electrons, raised by that much, where α is 30,000 to 200,000 cm⁻¹. α first reaches 10,000 cm⁻¹ at 7.40 eV and 100,000 cm⁻¹ at 8.75 eV.", "The cells' own indices are 1.468, 1.476, 1.454, 1.471, and those cells' mean density is 2.106 g/cm³."]}, "run_times": ["melt and quench on the learned potential PET-MAD-S 1.6 (with VASP's single points, to correct its pressure), 5 runs (97 to 100 atoms): 6,569 to 6,864 s each on 4 vCPUs (AMD EPYC).", "r²SCAN+rVV10 relaxation in VASP, 6 runs (97 to 100 atoms): 281 to 772 s each on 16 vCPUs (AMD EPYC, Intel Xeon).", "r²SCAN response to a field in VASP, 4 runs (97 to 100 atoms): 656 to 1,425 s each on 16 vCPUs (AMD EPYC, Intel Xeon).", "r²SCAN response to a field in VASP (again, by damped steps, as the Born charges had missed their sum rule), 2 runs (100 atoms): 1,183 to 1,751 s each on 16 vCPUs (AMD EPYC, Intel Xeon).", "r²SCAN+rVV10 force constants in VASP, 4 runs (97 to 100 atoms): 371 to 687 s each on 16 vCPUs (AMD EPYC, Intel Xeon).", "r²SCAN+rVV10 elastic constants in VASP, 6 runs (97 to 100 atoms): 730 to 1,445 s each on 16 vCPUs (AMD EPYC, Intel Xeon).", "HSE06 levels in VASP, 4 runs (97 to 100 atoms): 121 to 196 s each on 16 vCPUs (AMD EPYC, Intel Xeon).", "r²SCAN optical spectrum in VASP, 4 runs (97 to 100 atoms): 513 to 1,190 s each on 16 vCPUs (AMD EPYC).", "melt and quench on the learned potential PET-MAD-S 1.6 (97 atoms): 5,557 s on 4 vCPUs (AMD EPYC)."]}